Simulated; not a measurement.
{"formula": "C16H12O5S", "space_group": "P-1", "property": "relaxed structure and formation energy", "method": {"name": "r²SCAN+rVV10", "program": "dft", "known_error": "On molecular and organic crystals with hydrogen in our tests, none with a Hubbard U, it put 14 formation energies 0.1 eV per atom below their measured enthalpies, and made volumes 5% too small, on average. Its competing phases and elements may have used any of our builds. Put on one zero, their energies agreed within 0.13 meV per atom in nine of ten, but about one magnetic run in fifty ended in another state."}, "notes": ["The hull is built from a list of measured and predicted phases of these elements, in the same method. Most of those were relaxed by a learned potential and then loosely by DFT, which in a few left the potential's cell as it was.", "The formation energy leaves out zero-point energy, which matters with so much hydrogen.", "The cohesive energy is relative to free atoms, and not to free molecules.", "An organic compound can lie far above the hull and still keep, since its bonds change only over high barriers.", "The groups are judged by their atoms' distances, and leave out bonds to metals.", "A label such as C1 counts that element's sites, in the structure's order.", "The formation energy is relative to graphite, H₂ molecules, O₂ molecules and orthorhombic S₈.", "Our list of phases has no other structure of this formula, so none was compared.", "In a crystal of molecules, the gap in r²SCAN+rVV10 was typically 35 to 45% narrower than by G₀W₀ in our tests."], "values": {"formation_energy_eV_per_atom": -0.211, "energy_above_hull_meV_per_atom": 279, "cohesive_energy_eV_per_atom": 5.17, "band_gap_eV": 2.74, "gap_is_direct": false, "least_direct_gap_eV": 2.75, "density_g_per_cm3": 1.59, "volume_Å3_per_atom": 9.69, "magnetic_order": "none", "covalent_groups_of_non_metals_per_formula_unit": {"C16H12O5S": 1}, "dimensions_of_bonding": 0, "is_polar": false, "nearest_neighbours_Å": {"C–H": 1.08, "C–O": 1.36, "C–C": 1.37, "O–S": 1.44}, "neighbours": {"C1, C2, C3, C4, C7, C9 and C16": "1 H at 1.08 Å and 2 C at 1.37 to 1.40 Å (C–C–C 113 to 120°)", "C5": "3 H (2 at 1.09 and 1 at 1.10 Å) and 1 C at 1.48 Å", "C6 and C11": "2 C at 1.37 to 1.44 Å (108 to 122° apart) and 1 S at 1.73 to 1.77 Å", "C8, C10, C12 and C14": "1 O at 1.36 to 1.37 Å and 2 C at 1.37 to 1.48 Å", "C13": "3 C (2 at 1.40 and 1 at 1.44 Å)", "C15": "2 H at 1.09 and 1.10 Å (112° apart) and 2 O at 1.43 and 1.44 Å (O–C–O 107°)", "H1, H2, H3, H4, H5, H6, H7, H8, H9, H10, H11 and H12": "1 C at 1.08 to 1.10 Å", "O1, O2 and O4": "2 C at 1.36 to 1.44 Å (105 to 108° apart)", "O3 and O5": "1 S at 1.44 Å", "S": "2 O at 1.44 Å (120° apart) and 2 C at 1.73 and 1.77 Å"}, "lowest_mixture_of_other_formulas": [{"formula": "C", "share_of_atoms": 0.456}, {"formula": "H2O", "space_group": "R-3", "share_of_atoms": 0.441, "formation_energy_eV_per_atom": -1.067, "structure_is_from": "the Materials Project"}, {"formula": "CH4", "space_group": "I-43m", "share_of_atoms": 0.073, "formation_energy_eV_per_atom": -0.258, "structure_is_from": "the Materials Project"}, {"formula": "S", "share_of_atoms": 0.029}], "energy_above_that_mixture_meV_per_atom": 279}, "structure": {"cell": {"a": 7.303, "b": 8.649, "c": 11.125, "alpha": 88.65, "beta": 72.21, "gamma": 80.06}, "sites": [["C", "2i", 0.025, 0.1551, 0.3681], ["C", "2i", 0.0472, 0.0203, 0.8145], ["C", "2i", 0.1277, 0.0361, 0.1568], ["C", "2i", 0.1479, 0.9041, 0.604], ["C", "2i", 0.15, 0.5909, 0.3121], ["C", "2i", 0.1605, 0.1253, 0.2486], ["C", "2i", 0.1852, 0.9892, 0.6958], ["C", "2i", 0.2123, 0.5233, 0.1824], ["C", "2i", 0.215, 0.5881, 0.8652], ["C", "2i", 0.2334, 0.5322, 0.9802], ["C", "2i", 0.307, 0.3785, 0.1302], ["C", "2i", 0.2967, 0.478, 0.7677], ["C", "2i", 0.3235, 0.3808, 0.9981], ["C", "2i", 0.3919, 0.3274, 0.7829], ["C", "2i", 0.3847, 0.343, 0.5848], ["C", "2i", 0.4086, 0.2723, 0.8963], ["H", "2i", 0.0164, 0.5508, 0.3687], ["H", "2i", 0.0561, 0.2232, 0.4377], ["H", "2i", 0.0765, 0.0889, 0.8847], ["H", "2i", 0.1476, 0.7067, 0.8534], ["H", "2i", 0.1222, 0.7188, 0.31], ["H", "2i", 0.2617, 0.5528, 0.3578], ["H", "2i", 0.2365, 0.0115, 0.0649], ["H", "2i", 0.2533, 0.883, 0.5107], ["H", "2i", 0.3228, 0.0306, 0.6758], ["H", "2i", 0.2629, 0.2903, 0.5761], ["H", "2i", 0.4825, 0.1553, 0.9057], ["H", "2i", 0.5079, 0.6494, 0.5065], ["O", "2i", 0.1674, 0.6178, 0.092], ["O", "2i", 0.3105, 0.4972, 0.6429], ["O", "2i", 0.3951, 0.2626, 0.3268], ["O", "2i", 0.4738, 0.2516, 0.667], ["O", "2i", 0.4711, 0.8888, 0.8789], ["S", "2i", 0.3711, 0.214, 0.21]], "relaxed_in": "r²SCAN+rVV10", "before_relaxation": {"source": "a measured one from the Crystallography Open Database", "space_group": "P-1", "cell": {"a": 7.44, "b": 8.851, "c": 11.241, "alpha": 89.8, "beta": 72.56, "gamma": 79.26}, "sites": [["C", "2i", 0.0288, 0.163, 0.364], ["C", "2i", 0.0363, 0.0154, 0.8164], ["C", "2i", 0.1304, 0.0438, 0.1547], ["C", "2i", 0.1355, 0.9, 0.6083], ["C", "2i", 0.1447, 0.5983, 0.306], ["C", "2i", 0.1598, 0.1344, 0.2453], ["C", "2i", 0.1687, 0.9864, 0.6991], ["C", "2i", 0.2083, 0.5247, 0.1781], ["C", "2i", 0.2216, 0.5825, 0.8624], ["C", "2i", 0.235, 0.529, 0.9768], ["C", "2i", 0.2989, 0.3812, 0.1277], ["C", "2i", 0.3014, 0.4724, 0.7667], ["C", "2i", 0.3186, 0.3801, 0.9958], ["C", "2i", 0.3893, 0.3228, 0.7823], ["C", "2i", 0.4011, 0.3388, 0.5817], ["C", "2i", 0.4015, 0.2699, 0.8948], ["H", "2i", 0.0064, 0.6036, 0.343], ["H", "2i", 0.0512, 0.2245, 0.4252], ["H", "2i", 0.0595, 0.0764, 0.8775], ["H", "2i", 0.1631, 0.6847, 0.8521], ["H", "2i", 0.172, 0.7027, 0.3021], ["H", "2i", 0.2137, 0.5374, 0.3574], ["H", "2i", 0.2229, 0.023, 0.0745], ["H", "2i", 0.2253, 0.8838, 0.5269], ["H", "2i", 0.2836, 0.0261, 0.6806], ["H", "2i", 0.3056, 0.2952, 0.5546], ["H", "2i", 0.4609, 0.1676, 0.9039], ["H", "2i", 0.4897, 0.6537, 0.4929], ["O", "2i", 0.168, 0.6174, 0.0877], ["O", "2i", 0.3156, 0.4884, 0.6423], ["O", "2i", 0.3857, 0.2736, 0.3222], ["O", "2i", 0.4661, 0.2424, 0.6674], ["O", "2i", 0.48, 0.881, 0.8797], ["S", "2i", 0.3635, 0.2218, 0.2073]]}}, "measured": ["Measured at 173 K: a = 7.440 Å, b = 8.851 Å, c = 11.241 Å, α = 89.80°, β = 72.56° and γ = 79.26° (Choi et al., Acta Crystallographica E, 2008; COD 2218049). The relaxed volume is 4.9% smaller. In the measured cell, the relaxed fractional coordinates put every atom but H within 0.13 Å of its measured place, and every H within 0.56 Å. A measured place of H is often rough, above all where it was found with X-rays, which hardly see H and put it too near the atom that it is bonded to."], "notes_on_the_results": {"notes": ["DFT reaches this structure both by itself and after a learned potential has taken the relaxation's first steps. No distortion of lower symmetry was looked for, except any that an order of spins or orbitals brings, so the crystal may be unstable against one.", "The strongest bonds, judged by their lengths, form separate C₁₆H₁₂O₅S groups, and the shortest contact between those is H–H at 2.18 Å. Between atoms other than H it is C–O at 2.94 Å.", "No moments survive from a start with parallel spins.", "The band gap is indirect, from the zone-boundary point k = (0, 0.5, −0.5) to the zone-boundary point k = (0.5, 0.5, 0.5). The least direct gap lies at the zone-boundary point k = (0, 0.5, −0.5). Here k is in the reciprocal axes of the conventional cell."]}, "run_times": {"relaxation_and_ground_state": ["The learned potential PET-MAD, first guess at the structure, which DFT may not use (68 atoms): 78 s on 4 vCPUs (AMD EPYC).", "r²SCAN+rVV10 single point, 2 runs (68 atoms, spin-polarised): 11 s (12 k-points) and 15 s (18 k-points) on 16 vCPUs (AMD EPYC).", "r²SCAN+rVV10 relaxation, 4 runs (68 atoms): from 9 s (18 k-points, 2 steps) to 38 s (12 k-points, 16 steps) on 16 vCPUs (AMD EPYC), summing to 94 s.", "r²SCAN+rVV10 single point with band energies, 3 runs (68 atoms, 18 k-points): from 24 s (bands at 69 k-points) to 71 s (bands at 96 k-points) on 16 vCPUs, summing to 2.1 min.", "Together these used 71 vCPU-minutes."]}}